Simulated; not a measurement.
{"formula": "V5Mo4Fe", "space_group": "P4/mmm", "property": "magnetocrystalline anisotropy and orbital moments", "method": {"name": "r²SCAN with spin–orbit coupling, in the projected form, by second variation, summed by tetrahedra", "program": "dft", "known_error": "On 20 ferromagnetic metals in our tests, given their measured structures and orders, it had the measured easy direction for 16 and the anisotropy constant within a factor of two for 10, but another order can reverse its sign. r²SCAN has no unique form for spins that can tilt. On 60 random magnets with small cells, in the DFT code but with smearing, older PAW data and coarser k-meshes, the spin–orbit part in its multicollinear form, which we trust less, differed from the projected form's by a median of 21%, and had the other sign for 6. In the projected form, second variation came within 10% of self-consistent runs for 56 of the 58 of those that had both."}, "notes": ["The anisotropy is for 0 K, and includes the dipolar energy. We haven't tested the orbital moments against measurements.", "The remaining notes are on the crystal's structure and ground state.", "r²SCAN puts the magnetic metals Cr, Fe and Co too low in energy beside many of their compounds, so one that has been made can seem unstable, most of all where that element is among its competing phases.", "r²SCAN can give a metal moments that are too large, or that the real one lacks, and can choose the wrong order."], "caution": "The crystal's structure or ground state is in some doubt; see the notes after the results.", "values": {"anisotropy_constant_MJ_per_m3": -0.18, "anisotropy_energy_meV_per_magnetic_atom": -0.054, "easy_plane_at_right_angles_to": "c", "direction_is_clear_of_the_k_point_error": true, "orbital_moments_μB": {"spins along c": {"V2": -0.004, "V3": -0.024, "Mo2": -0.002, "Fe": 0.047}, "spins along a": {"V2": -0.003, "V3": -0.026, "Mo2": -0.003, "Fe": 0.049}}}, "structure": {"cell": {"a": 3.045, "c": 15.102}, "sites": [["V", "1a", 0, 0, 0], ["V", "2g", 0, 0, 0.2034], ["V", "2g", 0, 0, 0.4042], ["Mo", "2h", 0.5, 0.5, 0.1014], ["Mo", "2h", 0.5, 0.5, 0.3048], ["Fe", "1d", 0.5, 0.5, 0.5]], "relaxed_in": "r²SCAN", "starting_structure": "a calculated one from the Alexandria database"}, "ground_state": {"method": "r²SCAN", "program": "dft", "energy_above_hull_meV_per_atom": 17, "magnetic_order": "antiferromagnetic", "kind_of_order_is_decided_in_this_method": false}, "notes_on_the_results": {"notes": ["In the calculated order, spins are opposed in all of the Fe–V3 pairs at 2.59 Å and in none of the V3–V3 pairs at 2.89 Å. An element's sites are numbered as they come in the structure. The real crystal's pattern can be another.", "Spin–orbit coupling is added to the collinear state by second variation. In r²SCAN the spin moments within atomic spheres are V2 ±0.06, V3 ±0.99, Mo2 ±0.25, Fe ±2.47 μB. The magnetic atoms are taken to be those of V3 and Fe.", "The spins lie in the plane at right angles to c. Along c they cost 0.054 meV per magnetic atom more, so K = −0.184 MJ/m³, to within about 0.021 from the k-points and how they are summed.", "In meV per magnetic atom, the energy along a less that along c is made of −0.050 from spin–orbit coupling in second variation with smearing, +0.001 from removing the smearing and −0.004 from the dipolar fields between the atoms (without a sample's shape). Half the change in each element's spin–orbit energy is V +0.005, Mo −0.040, Fe −0.015. That splits what two elements cause together equally between them, and would add up to the first part if second order were exact.", "Orbital moments are means over a site's atoms, projected on orthogonalised (Löwdin) atomic orbitals, in second variation, and positive where parallel to the atom's spin.", "The dipolar part is summed over the spin density of the run without spin–orbit coupling. It leaves out each atom's field on itself, taking an atom to be all the points that lie nearest to it.", "In its projected form, r²SCAN sees the spin density only along the direction that is being tested, so a tilt of the spins away from that direction has no exchange field.", "The finest k-mesh has 4,374 points. The directions' energies are summed on it by tetrahedra, which have no smearing but converge more slowly with the k-mesh. The density, the spin and orbital moments and the elements' shares have a Gaussian smearing of 0.1 eV. The PAW data and the cutoff, of 561 eV, are the defaults of the DFT code.", "The remaining notes are on the crystal's structure and ground state.", "The magnetic order is undecided, since the lowest states are too close to rank with confidence."]}, "run_times": {"this_property": ["r²SCAN single point (20 atoms, 162 k-points, spin-polarised): 58 s on 8 vCPUs (Intel Xeon).", "NumPy and SciPy, dipolar sum over the spin density: 13 s on 8 vCPUs (Intel Xeon).", "r²SCAN single point with force-theorem magnetic anisotropy, continued from the converged state, 3 runs (20 atoms, 162 k-points, spin-polarised): from 2.7 min to 16 min (4,374-point k-mesh for the non-self-consistent bands) on 8 vCPUs (Intel Xeon), summing to 26 min.", "Together these used 3.6 vCPU-hours."]}}